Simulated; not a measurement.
{"molecule": "SiFCl", "what": "The cross section and rate for the ionisation of chlorofluorosilylene by electrons, with its polarisability, in the gas", "formula": "ClFSi", "about": "Each species is calculated as one molecule in vacuum, in its lowest form found. Molecules are chosen to fill series, and some have never been made.", "series": ["The ions of MFCl, in the gas", "The ions of SiClX, in the gas", "The ions of SiFX, in the gas", "The ions of SiHₙFCl, in the gas", "The ions of SiFₙCl, in the gas", "The ions of SiF₂₋ₙClₙ, in the gas", "The ions of SiFClₙ, in the gas", "The ions of SiFClBrₙ, in the gas", "The ions of SiFClIₙ, in the gas"], "method": {"structure": "The lowest form found of the neutral, a singlet, from starts that the learned potential OrbMol-v2 proposed. It was relaxed in ωB97X-D3(BJ), in PySCF.", "cross_section": "The binary-encounter-Bethe (BEB) model of Kim and Rudd (Phys. Rev. A 50, 3954), a formula with no fitted constant, on the binding and kinetic energies of Hartree–Fock orbitals from PySCF 2.15.1. Those are in def2-TZVP. The level with the largest share (94%) of the orbital that ωB97X-D3(BJ)'s ion lacks is moved to ωB97M-V's vertical ionisation energy, as is any that lies above that, and the others keep Hartree–Fock's energies, which are often too deep. The rates depend strongly on those levels, so they're rougher than the peak. It's the total over all the ions that a collision gives, but leaves out excitation followed by autoionisation. Orbitals of like energies are listed together. Atoms beyond Ne have that basis uncontracted, and SBKJC core potentials, after Huo and Kim (Chem. Phys. Lett. 319, 576). Ionisation from those cores is left out.", "on_G₀W₀'s_levels": "The same sum, on ωB97X-D3(BJ)'s orbitals in that basis, with their binding energies from PySCF's G₀W₀ (density-fitted, by analytic continuation), and with no level moved. Each estimates a band of the photoelectron spectrum, without spin–orbit coupling, though beyond about 20 eV a real band often breaks up into satellites. Levels that DFT puts deeper than 40 eV only keep DFT's energies, and are marked so. A level's make-up is Löwdin's, in the free atoms' orbitals.", "dipole_and_polarisability": "ωB97M-V without its VV10 term, in PySCF, with all electrons in x2c-TZVPPall and diffuse functions. The polarisability is the electronic part alone, from the dipole in small static fields."}, "checks_against_measurements": ["On 13 measured peak cross sections of main-group molecules (etchants, CO2 and halides of Si, Ga, Ge and Sn), BEB on Hartree–Fock's levels is off by a mean of 1.54 Å² (20.6%), and it misses the limits that were set beforehand (20% in values, 50% in their differences, and 85% of those with the right sign). Its mean signed error is -9.8%, and its largest is 3.71 Å². Its differences between related molecules are 38% off, and 10 of the 11 that are clearly not zero have the right sign. On those 13, BEB on G₀W₀'s levels is off by 22.7%, and misses the limits too. On 7 more (alcohols, oxides of nitrogen and C2H2), which are too few to judge, the two are off by 12.5% and 20.6%, or 16.1% and 19.5% with a rough value for SiMe4.", "The rates, and the cross sections away from the peak, aren't checked.", "On 240 measured photoelectron bands up to 20 eV, of 50 small closed-shell molecules with no metal (matched in order), G₀W₀ is off by a mean of 0.24 eV (1.6%) and at most 1.0 eV, which passes the limit of 3% that was set beforehand. On 58 measured first bands of closed shells, many with heavy atoms, G₀W₀ is off by a mean of 0.15 eV (1.3%) and at most 0.5 eV, which passes the limit of 3% that was set beforehand. Radicals' aren't checked.", "On 16 measured polarisabilities (of hydrides, halides, three metallocenes and OsO4), ωB97M-V is off by a mean of 0.31 Å³ (3.6%), which passes the limit of 6% that was set beforehand, as do its trends. Its mean signed error is -2.2%, and its largest is 0.93 Å³. Its differences between related molecules are 11% off, and 23 of the 23 that are clearly not zero have the right sign."], "vertical_ionisation_energy_eV": {"ωB97M-V": 10.53, "PBE0-D3(BJ)": 10.39, "r²SCAN-D4": 10.24, "B2GP-PLYP-D3(BJ)": 10.44, "CCSD(T)": 10.57}, "Hartree–Fock_orbitals_[binding_eV,kinetic_eV,electrons]": [[10.5, 19.7, 2, "moved to the ionisation energy"], [13.2, 23.8, 4], [16.3, 29.3, 2], [18.5, 77.9, 4], [21.0, 67.4, 2], [30.1, 14.4, 2], [43.7, 102.5, 2], [715.8, 1013.4, 2]], "BEB_cross_section_Å²": {"12 eV": 0.225, "15 eV": 0.943, "20 eV": 2.41, "30 eV": 4.6, "50 eV": 6.39, "70 eV": 6.78, "100 eV": 6.62, "200 eV": 5.28, "500 eV": 3.13, "1000 eV": 1.91}, "its_peak": {"eV": 74, "Å²": 6.79}, "BEB_rate_coefficient_for_Maxwellian_electrons_m³_per_s": {"kT = 2 eV": {"value": 1.4e-16, "with_the_methods'_highest_and_lowest_ionisation_energies": [1.4e-16, 1.6e-16]}, "kT = 3 eV": {"value": 1.2e-15, "with_the_methods'_highest_and_lowest_ionisation_energies": [1.2e-15, 1.4e-15]}, "kT = 5 eV": {"value": 8.6e-15, "with_the_methods'_highest_and_lowest_ionisation_energies": [8.5e-15, 9.1e-15]}, "kT = 10 eV": {"value": 4.6e-14, "with_the_methods'_highest_and_lowest_ionisation_energies": [4.6e-14, 4.7e-14]}}, "on_G₀W₀'s_levels": {"G₀W₀_levels_[binding_eV,kinetic_eV,electrons,make-up]": [[10.6, 23.2, 2, "43% Si 3s, 24% Cl 3p"], [12.5, 27.8, 2, "89% Cl 3p"], [12.7, 23.9, 2, "91% Cl 3p"], [15.3, 41.3, 2, "45% Cl 3p, 32% F 2p"], [16.4, 73.5, 4, "85% F 2p"], [18.9, 59.8, 2, "64% F 2p"], [25.6, 14.6, 2, "83% Cl 3s"], [37.5, 102.7, 2, "87% F 2s"], [674.1, 1012.9, 2, "100% F 1s", "DFT's"]], "BEB_cross_section_Å²": {"12 eV": 0.197, "15 eV": 1.01, "20 eV": 2.66, "30 eV": 5.05, "50 eV": 6.98, "70 eV": 7.4, "100 eV": 7.21, "200 eV": 5.76, "500 eV": 3.41, "1000 eV": 2.07}, "its_peak": {"eV": 74, "Å²": 7.4}, "BEB_rate_coefficient_for_Maxwellian_electrons_m³_per_s": {"kT = 2 eV": 1.5e-16, "kT = 3 eV": 1.3e-15, "kT = 5 eV": 9.3e-15, "kT = 10 eV": 5e-14}, "agreement": "Its first level, at 10.58 eV, is 1% above ωB97M-V's vertical ionisation energy. Its peak is 9% above that on Hartree–Fock's levels, and its rate at kT = 3 eV is 7% above theirs."}, "in_ωB97M-V": {"dipole_moment_D": 1.21, "mean_polarisability_Å³": 6.47}, "atoms_in_ωB97X-D3(BJ)_Å": "Si 0.000 0.000 0.000; F -1.455 -0.644 0.221; Cl 0.846 -1.410 -1.264", "run_times": ["ωB97X-D3(BJ) relaxations of a neutral species, with its vibrations, and its single points in four functionals and with spin–orbit coupling, and its ions at that structure, its Hartree–Fock orbitals and its dipole in small fields, in PySCF (3 atoms): 113 s on 4 vCPUs (AMD EPYC).", "ωB97X-D3(BJ) single points of a neutral and its cation, with the neutral's Hartree–Fock orbitals and G0W0 levels, in PySCF (3 atoms): 19 s on 4 vCPUs (AMD EPYC)."]}